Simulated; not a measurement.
{"formula": "Y6InTe5", "space_group": "C2/m", "property": "electric field gradients and quadrupole couplings", "method": {"name": "r²SCAN+rVV10", "program": "dft", "known_error": "In our tests on 74 crystals, 83 quadrupole couplings of various elements lay typically 10% from the measured ones, and within 25% four times in five, though small ones can be far off."}, "notes": ["The gradients are for atoms at rest. Vzz is the tensor's principal value of largest size. A coupling is the size of eQVzz/h, for the isotope's tabulated quadrupole moment Q (Stone, IAEA, INDC(NDS)-0833, 2021). A site's number counts its element's sites in the structure's order.", "Spin–orbit coupling is left out, which can move the gradients at and beside In and Te. In our tests it moved some heavy elements' by next to nothing, and Bi's in Bi₂Se₃ by over half."], "caution": "Some of these results are doubtful; see the notes after them.", "structure": {"cell": {"a": 7.556, "b": 13.058, "c": 7.544, "beta": 109.43}, "sites": [["Y", "4i", 0.2387, 0, 0.7546], ["Y", "8j", 0.2409, 0.161, 0.2418], ["In", "2a", 0, 0, 0], ["Te", "2d", 0, 0.5, 0.5], ["Te", "4g", 0, 0.3346, 0], ["Te", "4h", 0, 0.1717, 0.5]], "relaxed_in": "r²SCAN+rVV10", "starting_structure": "a calculated one from the Alexandria database"}, "values": {"sites": {"Y1": {"Vzz_1e21_V_per_m2": -3.75, "asymmetry": 0.04}, "Y2": {"Vzz_1e21_V_per_m2": -3.9, "asymmetry": 0.05}, "In": {"Vzz_1e21_V_per_m2": 0.64, "asymmetry": 0.4, "Vzz_axis": "along b", "isotope": "115In", "quadrupole_coupling_size_MHz": 12.0, "highest_NQR_line_MHz": 1.98}, "Te1": {"Vzz_1e21_V_per_m2": 5.45, "asymmetry": 0.37}, "Te2": {"Vzz_1e21_V_per_m2": 1.35, "asymmetry": 0.13}, "Te3": {"Vzz_1e21_V_per_m2": -3.06, "asymmetry": 0.01}}}, "ground_state": {"method": "r²SCAN+rVV10", "program": "dft", "energy_above_hull_meV_per_atom": 0, "magnetic_order": "none"}, "notes_on_the_results": {"notes": ["At In, a coarser mesh of k-points changes the gradient by 15%.", "By Löwdin's projections, In's p orbital along the axis of Vzz holds 0.96 electrons, and the two across it 0.96 each on average. These counts move charge from anions to cations, so they compare only between sites with like neighbours, and to about 0.03 electron. In our tests an imbalance of under 0.2 electron followed the gradient poorly.", "At Y1, Y2, Te1, Te2 and Te3, a coarser mesh of k-points may change the gradient by up to a quarter, or by 0.04 × 10²¹ V/m² where it is small."]}, "run_times": {"this_property": ["r²SCAN+rVV10 single point with electric field gradients, 2 runs (12 atoms): 19 s (256 k-points) and 31 s (576 k-points) on 16 vCPUs (AMD EPYC).", "r²SCAN+rVV10 single point (12 atoms, 256 k-points): 23 s on 16 vCPUs (AMD EPYC).", "Together these used 19 vCPU-minutes."]}}